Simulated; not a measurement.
{"formula": "MnFe", "space_group": "Cm", "property": "plasma frequency and Fermi velocity", "method": {"name": "r²SCAN", "program": "The DFT code and BoltzTraP2 26.3.1", "known_error": "In our tests on 28 metals, its plasma frequencies missed the measured ones by 13% in the median and were mostly too high, most of all in the magnets Fe and FeSn, at 1.7 and 2.6 times the measured."}, "notes": ["BoltzTraP2 interpolated the bands from 990 irreducible k-points. The sums over the Fermi surface are at 300 K, without spin–orbit coupling. The plasma frequency is Drude's, unscreened. All electrons are taken to have one mean free path λ, which isn't calculated. Correlations that make electrons heavier are left out.", "These are the figures of the magnetic order that is given, and can change much with that order.", "The remaining notes are on the crystal's structure and ground state.", "r²SCAN puts the magnetic metals Cr, Fe and Co too low in energy beside many of their compounds, so one that has been made can seem unstable, most of all where that element is among its competing phases.", "r²SCAN can give a metal moments that are too large, or that the real one lacks, and can choose the wrong order.", "r²SCAN's large moments on Mn made several metals' volumes over 5% too large in our tests."], "caution": "The crystal's structure or ground state is in some doubt; see the notes after the results.", "values": {"plasma_frequency_eV": 2.6, "rms_fermi_velocity_1e5_m_per_s": 2.23, "resistivity_times_mean_free_path_1e-16_ohm_m2": 17.5, "lowest_plasma_frequency_eV": 1.0, "highest_plasma_frequency_eV": 3.28, "resistivity_times_mean_free_path_along_best_axis_1e-16_ohm_m2": 11.2, "resistivity_times_mean_free_path_along_worst_axis_1e-16_ohm_m2": 98.1}, "structure": {"cell": {"a": 9.121, "b": 2.976, "c": 5.923, "beta": 108.93}, "sites": [["Mn", "2a", 0, 0, 0], ["Mn", "2a", -0.0078, 0, 0.503], ["Mn", "2a", 0.3318, 0, 0.1681], ["Fe", "2a", 0.32, 0, 0.6641], ["Fe", "2a", 0.6657, 0, 0.3469], ["Fe", "2a", 0.6673, 0, 0.8258]], "relaxed_in": "r²SCAN", "starting_structure": "a calculated one from the Alexandria database"}, "ground_state": {"method": "r²SCAN", "program": "dft", "energy_above_hull_meV_per_atom": 64, "magnetic_order": "antiferromagnetic"}, "notes_on_the_results": {"notes": ["The plasma frequency is 3.28 eV along b, 2.92 along c and 1.00 normal to the bc plane, with a root mean square of 2.60. On their own k-mesh, these sums have 0.66 states per eV and atom at the Fermi level.", "The resistivity times λ is 11.2 × 10⁻¹⁶ Ω m² along b, 13.8 along c and 98.1 normal to the bc plane, with a harmonic mean of 17.5.", "The remaining notes are on the crystal's structure and ground state.", "The crystal's relaxation moved far from the starting structure."]}, "run_times": {"this_property": ["r²SCAN single point with band energies, 7 runs (12 atoms, 594 k-points, spin-polarised): from 40 s (bands at 137 k-points) to 1.7 min (bands at 320 k-points) on 16 vCPUs, summing to 8.0 min.", "BoltzTraP2, band interpolation and Boltzmann transport, 3 runs (12 atoms, 18 bands): from 7 s (137 irreducible k-points) to 12 s (990 irreducible k-points) on 4 vCPUs (AMD EPYC), summing to 26 s.", "Together these used 2.2 vCPU-hours."]}}